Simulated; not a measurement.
{"formula": "CsCO3", "space_group": "P2_1/c", "property": "spin–orbit splittings at the band edges", "method": {"name": "r²SCAN with spin–orbit coupling", "program": "dft", "known_error": "In our tests on 11 semiconductors with no atom heavier than tellurium, r²SCAN's split-off energies were typically 5% under the measured ones (in Carrier and Wei, arXiv:cond-mat/0403409), while its gaps are usually too narrow, and its spin splittings have had only one test against measurement (Sakano et al., arXiv:1205.3005)."}, "notes": ["The bands, and so the gap, were made self-consistent with spin–orbit coupling, with no atom moved.", "The crystal has an inversion, which with time reversal keeps every level twofold, so no band's spins are split.", "Coordinates of k are in the reciprocal axes of the conventional cell.", "The remaining notes are on the crystal's structure and ground state.", "The gap in r²SCAN is typically 20 to 30% too narrow, by our tests."], "caution": "The crystal's structure or ground state is in some doubt; see the notes after the results.", "values": {"r²SCAN_gap_without_the_coupling_eV": 4.91, "r²SCAN_gap_with_the_coupling_eV": 4.9, "valence_top_at": "Γ", "conduction_bottom_at": "near k = (0, 0.21, 0)", "valence_spin_splitting_meV": 0, "valence_spin_splitting_coefficient_α_eV_Å": 0, "conduction_spin_splitting_meV": 0, "conduction_spin_splitting_coefficient_α_eV_Å": 0}, "structure": {"cell": {"a": 5.334, "b": 5.989, "c": 11.178, "beta": 88.15}, "sites": [["Cs", "4e", 0.0466, 0.2157, 0.3593], ["C", "4e", 0.4523, 0.7356, 0.4], ["O", "4e", 0.2221, 0.7162, 0.3935], ["O", "4e", 0.3983, 0.1254, 0.6437], ["O", "4e", 0.4132, 0.0783, 0.0321]], "relaxed_in": "r²SCAN", "starting_structure": "a calculated one from the Alexandria database"}, "ground_state": {"method": "r²SCAN", "program": "dft", "energy_above_hull_meV_per_atom": 52, "magnetic_order": "none"}, "notes_on_the_results": {"notes": ["Without the coupling, neither edge is a threefold level that lies clear of the other bands, so no split-off energy is given.", "The remaining notes are on the crystal's structure and ground state.", "Another structure of this formula, one built by analogy with a form of RbCO₃, in space group C2/c, lies 11 meV per atom below the crystal."]}, "run_times": {"this_property": ["r²SCAN+SOC single point with band energies (20 atoms, 24 k-points, with a search for the band edges over many further k-points): 17 s on 16 vCPUs (AMD EPYC)."]}}